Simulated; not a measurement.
{"formula": "Nb2FeNi3", "space_group": "P6_3/mmc", "property": "magnetic ground state among collinear orders", "method": {"name": "r²SCAN", "program": "dft", "known_error": "On metals of V to Ni other than oxides and halides in our tests, it told rightly whether a magnet has a net moment or is an antiferromagnet in 82 of 96, made strong magnets' net moments 14% too large on average, and gave moments to 13 of 22 that have no magnetic order. Its competing phases and elements may have used any of our builds. Put on one zero, their energies agreed within 0.13 meV per atom in nine of ten, but about one magnetic run in fifty ended in another state."}, "notes": ["The moments are spins alone, and a site's is that within a sphere whose radius is about 0.4 of its atom's shortest bond.", "The polarisation is averaged over about 0.1 eV.", "Moments that are too large can reverse the polarisation's sign, as they do in iron.", "r²SCAN puts the magnetic metals Cr, Fe and Co too low in energy beside many of their compounds, so one that has been made can seem unstable, most of all where that element is among its competing phases.", "In our tests r²SCAN made most magnetic metals' net moments too large, a few by over half. A weak moment can be several times too large, and even a large one may not be real."], "caution": "Some of these results are doubtful; see the notes after them.", "values": {"magnetic_order": "ferromagnetic", "kind_of_order_is_decided_in_this_method": true, "net_moment_μB_per_formula_unit": 4.08, "magnetisation_T": 0.61, "site_moments_μB": {"Fe": 2.88, "Ni": 0.52}, "spin_polarisation_at_fermi_level_percent": 45, "list_of_orders": [{"order": "parallel spins", "energy_meV_per_magnetic_atom": 0}, {"order": "spins opposed in none of the Fe–Fe pairs at 3.85 Å and 1/3 at 4.85 Å", "energy_meV_per_magnetic_atom": 13.3}, {"order": "spins opposed in none of the Fe–Fe pairs at 3.85 Å and 2/3 at 4.85 Å", "energy_meV_per_magnetic_atom": 21}, {"order": "spins opposed in half of the Fe–Fe pairs at 3.85 Å and none at 4.85 Å", "energy_meV_per_magnetic_atom": 34}, {"order": "spins opposed in all of the Fe–Fe pairs at 3.85 Å and none at 4.85 Å", "energy_meV_per_magnetic_atom": 52}]}, "structure": {"cell": {"a": 4.848, "c": 7.699}, "sites": [["Nb", "4f", "1/3", "2/3", 0.0617], ["Fe", "2a", 0, 0, 0], ["Ni", "6h", 0.8296, 0.6592, 0.25]], "relaxed_in": "r²SCAN", "starting_structure": "a calculated one from the Alexandria database"}, "ground_state": {"method": "r²SCAN", "program": "dft", "energy_above_hull_meV_per_atom": 51}, "notes_on_the_results": {"notes": ["By their coarse meshes of k-points, the list's energies can be several meV off.", "This is the lowest state found from nine collinear starts. The list's distances and energies, per Fe or Ni atom, are from rougher runs with fewer k-points, on the structure relaxed from parallel spins. With the two compared states relaxed and with the full k-points, the best other state of short period (spins opposed in none of the pairs at 3.85 Å and 2/3 at 4.85 Å) lies 19.6 meV per Fe or Ni atom higher. An order that turns over less often, as with two layers up and two down, or unevenly, as with one spin in four, lies closer to parallel spins, at +13.3 meV per Fe or Ni atom in the rougher runs, but isn't counted as the best other state. The list leaves out further states, from +43 up."]}}